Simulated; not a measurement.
{"formula": "Rh2PdPt3", "space_group": "P4/mmm", "property": "Bader charges", "method": {"name": "r²SCAN, with Bader's analysis of the density", "program": "our DFT code", "known_error": "In our tests on over 100 crystals, our DFT code's and VASP's mean charges of an element differed by 0.01 e in the median, and by about 0.3 e at most, in perchlorates, where our DFT code's match a calculation with all the electrons."}, "notes": ["A Bader charge is not an oxidation state: in a salt it's usually smaller, and in an alloy it also counts how the atoms share the space.", "Our own script averages the atoms' charges, and gives any maximum of the density on a bond between two like atoms of a non-metal or metalloid to those atoms.", "Electrons between the atoms, as in an electride, count as an atom's unless the density has a maximum there.", "The values leave out spin–orbit coupling.", "The remaining notes are on the crystal's structure and ground state.", "The magnetic orders were compared without spin–orbit coupling, which is strong on Rh, and can change which is lowest.", "r²SCAN can give a metal moments that are too large, or that the real one lacks, and can choose the wrong order."], "caution": "The crystal's structure or ground state is in some doubt; see the notes after the results.", "structure": {"cell": {"a": 2.744, "c": 11.75}, "sites": [["Rh", "2g", 0, 0, 0.3352], ["Pd", "1a", 0, 0, 0], ["Pt", "1d", 0.5, 0.5, 0.5], ["Pt", "2h", 0.5, 0.5, 0.1719]], "relaxed_in": "r²SCAN", "starting_structure": "a calculated one from the Alexandria database"}, "values": {"mean_charges_e": {"Rh": 0.22, "Pd": 0.1, "Pt": -0.18}, "mean_basin_volumes_Å3": {"Rh": 13.4, "Pd": 14.1, "Pt": 15.8}}, "ground_state": {"method": "r²SCAN", "program": "our DFT code", "energy_above_hull_meV_per_atom": 2, "magnetic_order": "antiferromagnetic", "kind_of_order_is_decided_in_this_method": false}, "notes_on_the_results": {"notes": ["The remaining notes are on the crystal's structure and ground state.", "The magnetic order is undecided, since the lowest states are too close to rank with confidence."]}, "run_times": {"this_property": ["Our DFT code, r²SCAN single point with Bader charges (6 atoms, 972 k-points, spin-polarised): 2.1 min on 4 vCPUs (AMD EPYC)."]}}